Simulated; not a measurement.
{"formula": "MgRu2O8", "space_group": "P1", "property": "piezoelectric response", "method": {"name": "PBEsol+U (U = 3.5 eV on Ru), from the Berry phases and stresses of strained cells, the Born charges and the vibrations at Γ, at 0 K, in its magnetic order", "program": "dft", "known_error": "In our tests of r²SCAN on three crystals like wurtzite, d₃₃ was 2 to 20% from the measured one, and a soft crystal's coefficients, or those whose electrons' and atoms' parts largely cancel, can be much further off; none of those tests was on a magnet or was in PBEsol+U."}, "notes": ["The coefficients are the independent ones of one domain, in Voigt's notation, with x along a and y in the plane of a and b. e is for a held strain, and d for a free crystal.", "The remaining notes are on the crystal's structure and ground state.", "Without a U, the gap in r²SCAN+rVV10 of a compound with moments on an open d shell can be several times too narrow.", "r²SCAN+rVV10 can choose the wrong magnetic order, or give one to a crystal that really has none."], "caution": "Some of these results are doubtful; see the notes after them.", "structure": {"cell": {"a": 5.471, "b": 5.574, "c": 6.873, "alpha": 70.9, "beta": 72.42, "gamma": 67.31}, "sites": [["Mg", "1a", 0, 0, 0], ["Ru", "1a", 0.3112, 0.2655, 0.4913], ["Ru", "1a", 0.6865, 0.6615, 0.0789], ["O", "1a", 0.0498, 0.2632, 0.7068], ["O", "1a", 0.2395, 0.1875, 0.3024], ["O", "1a", 0.3554, 0.5736, 0.4053], ["O", "1a", 0.3842, 0.8596, -0.0062], ["O", "1a", 0.5913, 1.0347, 0.5695], ["O", "1a", 0.7882, 0.7722, 0.2443], ["O", "1a", 0.773, 0.314, 0.1177], ["O", "1a", 0.9264, 0.7649, 0.8604]], "relaxed_in": "r²SCAN+rVV10", "starting_structure": "a calculated one from the Materials Project"}, "values": {"largest_longitudinal_e_C_per_m2": null, "largest_longitudinal_d_pC_per_N": null, "largest_shear_d_pC_per_N": null, "size_of_hydrostatic_d_pC_per_N": null, "largest_longitudinal_g_mV_m_per_N": null, "largest_thickness_coupling_k2_percent": null, "largest_shear_thickness_coupling_k2_percent": null, "largest_clamped_film_e31f_C_per_m2": null, "largest_harvesting_figure_GPa": null, "e_C_per_m2": null, "d_pC_per_N": null}, "ground_state": {"method": "r²SCAN+rVV10", "program": "dft", "energy_above_hull_meV_per_atom": 245, "magnetic_order": "ferromagnetic", "kind_of_order_is_decided_in_this_method": false}, "notes_on_the_results": {"notes": ["In r²SCAN+rVV10 the gap is under 0.3 eV, so the crystal was relaxed again in PBEsol+U, with a U of 3.5 eV on Ru. These results are for that crystal, and the structure that is given is the one from which it began. The new cell is 11.5% larger, and its gap on the k-mesh is 0.15 eV. Part of any difference from a crystal whose values are in another functional is then the functional's.", "The numbers that follow are only as calculated, and are too unsure to count as results. In PBEsol+U the least direct gap is only 0.15 eV, under our limit of 0.3 eV, below which the response to a field may not be converged.", "Piezoelectric stress coefficients, with x along a and y in the plane of a and b: e₁₁ = 0.13, e₁₂ = 0.05, e₁₃ = 0.15, e₁₄ = −0.09, e₁₅ = −0.17, e₁₆ = −0.17, e₂₁ = −0.04, e₂₂ = 0.06, e₂₃ = 0.15, e₂₄ = −0.10, e₂₅ = −0.03, e₂₆ = 0.09, e₃₁ = −0.15, e₃₂ = 0.09, e₃₃ = −0.46, e₃₄ = 0.25, e₃₅ = 0.15 and e₃₆ = −0.31 C/m².", "Elastic constants, with the atoms free and no field: C₁₁ = 42.2, C₁₂ = 22.7, C₁₃ = 2.6, C₂₂ = 42.8, C₂₃ = 1.4, C₃₃ = 13.1, C₄₄ = 5.5, C₅₅ = 8.6 and C₆₆ = 6.4 GPa, among others.", "The longitudinal e is largest in size along (x, y, z) = (−0.38, −0.38, 0.84), at −0.76 C/m². Of that, −0.04 comes from the electrons with the atoms held, and −0.72 from the atoms' shifts, to which the vibration at 822 cm⁻¹ (85% O and 15% Ru, by kinetic energy) gives −0.40.", "A plate's most nearly longitudinal thickness vibration has a coupling k² of up to 10.5%, with the plate's normal along (x, y, z) = (−0.38, 0.00, 0.92). Along it, the static permittivity with the cell held is 14.5, and the stiffness against stretching is 24 GPa. A shear thickness vibration's k² is too unsure to count as a result, since a small error in the forces would change it by more than a quarter.", "In a film that its substrate holds in the plane, the transverse coefficient e₃₁,f, which is the charge on its faces for a stretch in the plane, is up to 0.61 C/m² in size, with the film's normal along (x, y, z) = (0.75, −0.39, 0.53). With that normal, e₃₁,f is −0.61 C/m² for a stretch along (x, y, z) = (0.49, 0.87, −0.06), against −0.05 for one across that. Of the −0.61, +0.10 comes from the electrons with the atoms held, and −0.71 from the atoms' shifts. The harvesting figure e₃₁,f²/ε is up to 2.5 GPa, with the normal along (x, y, z) = (0.74, 0.40, 0.54), where e₃₁,f is 0.54 C/m² in size and the film's relative permittivity is 13.0.", "The strain coefficients d are too unsure to count one by one, since together they would change by more than a quarter with C₁₁, C₂₂, … C₆₆ each 1 GPa stiffer and the vibrations stiffer by their likely error. Most of that change comes from the elastic constants. So stiffened, the largest longitudinal d would be 38.8 pC/N, a plate's largest voltage coefficient g would be 321 mV m/N and the largest shear coefficient would be 72.1 pC/N. The hydrostatic coefficient, which is the polarisation that an equal pressure on all sides gives, is less sensitive, and is 37.6 pC/N in size.", "Those oversensitive figures came out as follows: the shear k² 15.0%, the largest longitudinal d 60.2 pC/N, a plate's largest g 477.6 mV m/N and the largest shear coefficient 112.4 pC/N.", "The remaining notes are on the crystal's structure and ground state.", "The crystal's relaxation moved far from the starting structure.", "The crystal's strongest bonds, judged by their lengths, formed layers before its relaxation, and now form a three-dimensional network.", "Started from a learned potential's guess instead, DFT relaxes the crystal into another form, with space group P1 and 13.56 Å³ per atom, which is 43 meV per atom lower.", "Another structure of this formula, one from the Materials Project in space group C2/m, lies 84 meV per atom below the crystal.", "The ground state leaves out spin–orbit coupling, which is strong on Ru, and can change or remove the moments, and with them the order and any gap."]}, "run_times": {"this_property": ["PBEsol+U single point, 7 runs (11 atoms, spin-polarised): from 16 s to 22 s (both of those: 60 k-points) on 4 vCPUs (AMD EPYC), summing to 2.2 min.", "PBEsol+U single point, 2 runs (11 atoms, spin-polarised): 27 s (256 k-points) and 28 s (224 k-points) on 16 vCPUs (AMD EPYC).", "PBEsol+U search for the lowest filling of the orbitals, 2 runs (11 atoms, spin-polarised, light settings): 9 s (12 k-points) and 87 s (18 k-points) on 4 vCPUs (AMD EPYC).", "PBEsol+U relaxation, 2 runs (11 atoms, spin-polarised): 22 s (112 k-points, 2 steps) and 54 s (120 k-points, 12 steps) on 16 vCPUs (AMD EPYC).", "PBEsol+U single point with band energies, 2 runs (11 atoms, 224 k-points, spin-polarised): 31 s (bands at 62 k-points) and 41 s (bands at 335 k-points) on 16 vCPUs (AMD EPYC).", "PBEsol+U DFPT Γ-point phonons, permittivity and Born charges with their ground state (11 atoms, 224 k-points, 256-point k-mesh for the field's response in a reduced basis, 1,344-point k-mesh for the sum of the electric susceptibility, spin-polarised): 52 min on 16 vCPUs (AMD EPYC).", "PBEsol+U single point with Berry-phase polarisation, 13 runs (11 atoms, 384 k-points, spin-polarised): 82 s to 2.1 min each on 16 vCPUs (AMD EPYC), summing to 22 min.", "Together these used 21 vCPU-hours."]}}